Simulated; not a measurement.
{"formula": "Sr2NbN3", "space_group": "C2/c", "property": "band gap under pressure", "method": {"name": "r²SCAN, from cells of slightly less and more volume with the shape and atoms relaxed, at 0 K", "program": "dft", "known_error": "In our tests of r²SCAN on nine mostly stiff crystals without moments, the gap's dE/d ln V was on average 1.0 eV from the measured one and its dE/dP 7 meV per GPa, though a soft crystal's error per GPa can be many times that."}, "notes": ["The remaining notes are on the crystal's structure and ground state.", "The gap in r²SCAN is typically 20 to 30% too narrow, by our tests."], "caution": "Some of these results are doubtful; see the notes after them.", "values": {"gap_slope_with_pressure_meV_per_GPa": null, "gap_slope_with_log_volume_eV": null, "least_direct_gap_slope_with_log_volume_eV": 0.35, "hydrostatic_bulk_modulus_GPa": 76.9}, "structure": {"cell": {"a": 6.022, "b": 11.237, "c": 12.567, "beta": 92.53}, "sites": [["Sr", "8f", 0.2301, 0.1157, 0.4227], ["Sr", "8f", 0.2414, 0.2017, 0.8578], ["Nb", "8f", 0.2333, 0.4987, 0.3368], ["N", "4e", 0, 0.5874, 0.25], ["N", "4e", 0, 0.998, 0.25], ["N", "8f", 0.1669, 0.338, 0.3749], ["N", "8f", 0.2097, 0.0929, 0.0406]], "relaxed_in": "r²SCAN", "starting_structure": "a calculated one from the Materials Project"}, "ground_state": {"method": "r²SCAN", "program": "dft", "energy_above_hull_meV_per_atom": 0, "band_gap_eV": 2.7, "magnetic_order": "none"}, "notes_on_the_results": {"notes": ["With 2% less and more volume (steps of 0.02 in ln V), and the shape and atoms relaxed, the pressure changes by +1.63 and −1.45 GPa, which is a bulk modulus of 76.9 GPa. Each 1% of volume changes a by 0.41%, b by 0.29% and c by 0.29%, and the angles too.", "The r²SCAN gap changes by −54 meV when squeezed and by +26 meV when stretched. Those make no single slope, as the bottom of the conduction bands moves to another k-point when stretched. The squeezed side alone gives a dE/d ln V of 2.72 eV and the stretched side 1.30, and neither counts as a result.", "The least direct gap changes by −8 meV when squeezed and by +5 meV when stretched, so its dE/d ln V is 0.35 eV and its dE/dP is −4.5 meV per GPa.", "A slope of under 1 eV in the volume is within the method's error, so even its sign is unsure.", "The remaining notes are on the crystal's structure and ground state.", "Learned potentials relaxed some other structures of this formula and put them higher, and DFT didn't calculate them, so one may still be lower."]}, "run_times": {"this_property": ["r²SCAN relaxation in a fixed cell, 7 runs (24 atoms, 108 k-points): from 16 s (4 steps) to 81 s (5 steps) on 16 vCPUs, summing to 4.5 min.", "r²SCAN single point with band energies, 3 runs (24 atoms, 24 k-points, bands at 35 k-points): 10 to 12 s each on 16 vCPUs (AMD EPYC), summing to 33 s.", "Together these used 81 vCPU-minutes."]}}